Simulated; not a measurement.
{"formula": "Ba2Pt4AgSb3", "space_group": "P-4m2", "property": "relaxed structure and formation energy", "method": {"name": "r²SCAN", "program": "our DFT code", "known_error": "On compounds other than oxides and halides in our tests, it missed measured formation enthalpies by 0.06 eV per atom and volumes by 1.6% on average. Its competing phases and elements may have used any of our builds. Put on one zero, their energies agreed within 0.13 meV per atom in nine of ten, but about one magnetic run in fifty ended in another state."}, "notes": ["A learned potential took the relaxation's first steps, and DFT finished it. No distortion of lower symmetry was looked for, except any that an order of spins or orbitals brings, so the crystal may be unstable against one.", "The values with spin–orbit coupling rest on a further run, with no atom moved. All the others leave it out. In our tests on six compounds, our DFT code and VASP differed by 0.01 eV per atom on average in the coupling's effect on the formation energy.", "The hull is built from a list of measured and predicted phases of these elements, in the same method. Most of those were relaxed by a learned potential and then loosely by DFT, which in a few left the potential's cell as it was.", "In our tests the cohesive energies of 22 transition metals missed by 0.4 eV per atom on average, and a compound carries its elements' errors in proportion.", "The states at the Fermi level are averaged over about 0.1 eV.", "A label such as Pt1 counts that element's sites, in the structure's order.", "The formation energy is relative to bcc Ba, fcc Pt, fcc Ag and rhombohedral Sb.", "Our list of phases has no other structure of this formula, so none was compared."], "structure": {"cell": {"a": 4.741, "c": 10.586}, "sites": [["Ba", "2g", 0, 0.5, 0.2527], ["Pt", "1a", 0, 0, 0], ["Pt", "1b", 0.5, 0.5, 0], ["Pt", "2g", 0, 0.5, 0.6262], ["Ag", "1c", 0.5, 0.5, 0.5], ["Sb", "1d", 0, 0, 0.5], ["Sb", "2g", 0, 0.5, 0.8762]], "relaxed_in": "r²SCAN", "before_relaxation": {"source": "a calculated one from the Alexandria database", "space_group": "P-4m2", "cell": {"a": 4.774, "c": 10.667}, "sites": [["Ba", "2g", 0, 0.5, 0.2527], ["Pt", "1a", 0, 0, 0], ["Pt", "1b", 0.5, 0.5, 0], ["Pt", "2g", 0, 0.5, 0.6273], ["Ag", "1c", 0.5, 0.5, 0.5], ["Sb", "1d", 0, 0, 0.5], ["Sb", "2g", 0, 0.5, 0.8763]]}}, "values": {"formation_energy_eV_per_atom": -0.805, "energy_above_hull_meV_per_atom": 0, "cohesive_energy_eV_per_atom": 4.54, "band_gap_eV": 0.0, "states_at_fermi_level_per_eV_per_atom": 0.41, "unenhanced_sommerfeld_coefficient_mJ_per_K2_per_mol_of_atoms": 0.97, "density_g_per_cm3": 10.66, "volume_Å3_per_atom": 23.79, "magnetic_order": "none", "formation_energy_with_spin_orbit_eV_per_atom": -0.772, "band_gap_with_spin_orbit_eV": 0.0, "states_at_fermi_level_with_spin_orbit_per_eV_per_atom": 0.42, "dimensions_of_bonding": 3, "is_polar": false, "nearest_neighbours_Å": {"Pt–Sb": 2.65, "Pt–Ag": 2.72, "Ba–Ag": 3.53}, "neighbours": {"Ba": "2 Ag at 3.53 Å, 6 Sb (2 at 3.53 and 4 at 3.62 Å) and 8 Pt (4 at 3.57 and 4 at 3.59 Å) [1 more Sb at 3.98 Å]", "Pt1 and Pt2": "4 Sb at 2.71 Å, 4 Pt at 3.35 Å and 4 Ba at 3.57 Å", "Pt3": "3 Sb (1 at 2.65 and 2 at 2.72 Å), 2 Ag at 2.72 Å and 4 Ba at 3.59 Å", "Ag": "4 Pt at 2.72 Å, 4 Sb at 3.35 Å and 4 Ba at 3.53 Å", "Sb1": "4 Pt at 2.72 Å, 4 Ag at 3.35 Å and 4 Ba at 3.53 Å", "Sb2": "5 Pt (1 at 2.65 and 4 at 2.71 Å) and 4 Ba at 3.62 Å [1 more Ba at 3.98 Å]"}, "lowest_mixture_of_other_formulas": [{"formula": "BaPt2Sb2", "space_group": "C2/m", "share_of_atoms": 0.6, "formation_energy_eV_per_atom": -0.897, "structure_is_from": "our own calculations"}, {"formula": "BaPtSb", "space_group": "P-6m2", "share_of_atoms": 0.18, "formation_energy_eV_per_atom": -1.094, "structure_is_from": "the Materials Project"}, {"formula": "BaPt5", "space_group": "P6/mmm", "share_of_atoms": 0.12, "formation_energy_eV_per_atom": -0.566, "structure_is_from": "the Materials Project"}, {"formula": "Ag", "share_of_atoms": 0.1}], "energy_above_that_mixture_meV_per_atom": -2}, "notes_on_the_results": {"notes": ["The relaxed crystal is itself among the listed phases, one from Alexandria.", "No lower state came from starting with parallel or opposed spins."]}, "run_times": {"relaxation_and_ground_state": ["The learned potential PET-MAD, first guess at the structure, which DFT may not use (10 atoms): 11 s on 4 vCPUs (AMD EPYC).", "Our DFT code, r²SCAN single point, 8 runs: from 11 s (10 atoms, 128 k-points, light settings) to 54 s (20 atoms, 64 k-points, spin-polarised, light settings) on 4 vCPUs (AMD EPYC), summing to 3.0 min.", "Our DFT code, r²SCAN single point, 2 runs (20 atoms, 64 k-points, spin-polarised, light settings): 16 to 31 s each on 16 vCPUs (AMD EPYC).", "Our DFT code, r²SCAN relaxation (10 atoms, 192 k-points, 6 steps): 12 s on 16 vCPUs (AMD EPYC).", "Our DFT code, r²SCAN single point with band energies (10 atoms, 196 k-points, bands at 121 k-points): 17 s on 16 vCPUs (AMD EPYC).", "Our DFT code, r²SCAN single point with density of states (10 atoms, 72 k-points, 576-point k-mesh for the density of states): 29 s on 4 vCPUs (AMD EPYC).", "Our DFT code, r²SCAN+SOC single point with density of states (10 atoms, 72 k-points, 576-point k-mesh for the density of states): 37 s on 16 vCPUs (AMD EPYC).", "Together these used 45 vCPU-minutes."]}}